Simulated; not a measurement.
{"formula": "YAg2ScO4", "space_group": "P-3m1", "property": "refractive index and optical absorption", "method": {"name": "r²SCAN by independent particles, moved to HSE06's gap, without excitons, local fields, phonons or spin–orbit coupling", "program": "dft", "known_error": "In our tests on 54 crystals with direct gaps over 1.2 eV, it missed the refractive index measured below the gap by 3% on average, while Abbe numbers were about a quarter too high, and absorption near the edge was often only half the measured."}, "notes": ["The onsets share the error of HSE06's gap. In our tests on 80 compounds of Cu or Ag, HSE06 missed the measured gap by 0.35 eV on average, and was usually too narrow.", "The remaining notes are on the crystal's structure and ground state.", "r²SCAN puts Cu's and Ag's filled d levels too high, so such a compound's gap is typically 0.8 to 1.5 eV too narrow, and can close."], "structure": {"cell": {"a": 3.357, "c": 12.421}, "sites": [["Ag", "2d", "1/3", "2/3", 0.2561], ["Y", "1a", 0, 0, 0], ["Sc", "1b", 0, 0, 0.5], ["O", "2d", "1/3", "2/3", 0.0898], ["O", "2d", "1/3", "2/3", 0.4225]], "relaxed_in": "r²SCAN", "starting_structure": "a calculated one from the Open Quantum Materials Database"}, "values": {"refractive_index_at_long_wavelengths": 2.13, "electronic_permittivity": 4.55, "refractive_index_at_589_nm": 2.21, "refractive_index_at_589_nm_by_polarisation": {"across c": 2.25, "along c": 2.14}, "birefringence_at_long_wavelengths": 0.084, "birefringence_at_589_nm": 0.108, "abbe_number": 20, "onset_of_direct_absorption_at_1_per_μm_eV": 4.44, "onset_above_band_gap_eV": 0.75, "onset_of_direct_absorption_at_10_per_μm_eV": 4.5, "direct_absorption_at_589_nm_per_μm": 0, "efficiency_of_an_ideal_solar_cell_0.5_μm_thick_by_direct_absorption_percent": 0.0}, "ground_state": {"method": "r²SCAN", "program": "dft", "energy_above_hull_meV_per_atom": 41, "magnetic_order": "none"}, "notes_on_the_results": {"notes": ["Every transition is moved up by 1.07 eV, which makes the least direct gap 4.27 eV, as in HSE06. The band gap in HSE06 is 3.69 eV, and without phonons nothing is absorbed between the two.", "The transition across r²SCAN's least direct gap, at Γ, is forbidden or nearly so: its Kane energy 2|p|²/m is under 0.01 eV. The first transition at that point whose mean Kane energy is 1 eV or more lies 0.82 eV higher.", "Some polarisation reaches 1 per μm at 4.43 eV, and at 4.61 eV all of them do, a spread of 0.18 eV. By axis, it is first reached at 4.43 eV across c and 4.61 eV along c.", "Up to 11 eV, the mean ε₂, smoothed, has peaks of 7.7 at 5.1 eV, 5.6 at 6.1 eV, 4.8 at 6.9 eV and 3.9 at 9.1 eV."]}, "run_times": {"this_property": ["HSE06 single point with band energies (8 atoms, 98 k-points, bands at 6 k-points): 13 s on 16 vCPUs (AMD EPYC).", "r²SCAN single point with independent-particle optics, 2 runs (8 atoms, 225 k-points): 10 s (1 k-point for the optics, 24 empty bands) and 2.2 min (36 empty bands) on 4 vCPUs (AMD EPYC).", "Together these used 13 vCPU-minutes."]}}